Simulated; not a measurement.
{"formula": "HgTe", "space_group": "F-43m", "property": "relaxed structure and ground state", "method": {"name": "revPBE+D3", "program": "dft", "in_general": "The crystal is relaxed with density functional theory in a plane-wave PAW code, using revPBE+D3, with spin. That is revPBE, a GGA functional, with the D3(BJ) correction for dispersion forces. DFT starts from a learned potential's guess (PET-MAD or PET-OMat) where that lies near the starting structure, and from the starting structure too where the guess goes far. A few collinear magnetic orders are tried wherever a moment survives, and the relaxation keeps the starting symmetry unless such an order lowers it. All this is at 0 K, for perfectly ordered crystals, without zero-point energy, spin–orbit coupling or a Hubbard U."}, "values": {"volume_Å3_per_atom": 34.56, "density_g_per_cm3": 7.88, "formation_energy_eV_per_atom": -0.034, "band_gap_eV": 0.0, "magnetic_order": "none"}, "structure": {"cell": {"a": 6.515}, "sites": [["Hg", "4a", 0, 0, 0], ["Te", "4c", 0.25, 0.25, 0.25]], "relaxed_in": "revPBE+D3", "starting_structure": "a measured one from the Crystallography Open Database", "before_relaxation": {"space_group": "F-43m", "cell": {"a": 6.46}, "sites": [["Hg", "4a", 0, 0, 0], ["Te", "4c", 0.25, 0.25, 0.25]]}}, "measured": ["Measured at an unlisted temperature: a = 6.460 Å (Delves and Lewis, Journal of Physics and Chemistry of Solids 24, 549, 1963; COD 1537778). The relaxed volume is 2.6% larger."], "notes_on_the_results": {"notes": ["Relaxed HgTe: space group F-43m, 2 atoms in the primitive cell, 34.56 Å³ per atom, 7.88 g/cm³", "Neighbours: Hg has 4 Te at 2.82 Å [HgTe₄ tetrahedron]. Te has 4 Hg at 2.82 Å.", "Formation energy: −0.034 eV per atom, from bcc Hg (space group Im-3m; revPBE+D3 puts this form 12 meV per atom lower than α-Hg) and trigonal Te (space group P3_121).", "Magnetism: no moments. No lower state came from starting with parallel spins.", "Band gap (revPBE+D3): none, or under 0.05 eV, as the valence and conduction bands touch or nearly do. The density of states at the Fermi level, averaged over about 0.1 eV, is under 0.02 per eV per atom."]}, "run_times": {"this_calculation": ["revPBE+D3 single point, 4 runs (2 atoms): from 3 s (5×5×5 k-mesh, spin-polarised) to 9 s (9×9×9 k-mesh, spin-polarised, light settings) on 4 vCPUs (Intel Xeon), summing to 23 s.", "revPBE+D3 relaxation, 2 runs (2 atoms): 39 s (15×15×15 k-mesh, 3 steps) and 43 s (11×11×11 k-mesh, 5 steps) on 4 vCPUs (Intel Xeon).", "revPBE+D3 single point with band energies, 3 runs (2 atoms, 9×9×9 k-mesh): from 2 s (bands at 2 k-points) to 25 s (bands at 332 k-points) on 4 vCPUs (Intel Xeon), summing to 44 s.", "s-dftd3, D3 dispersion energies at several volumes (2 atoms): 1 s on 4 vCPUs (AMD EPYC).", "Together these used 10 vCPU-minutes."]}}